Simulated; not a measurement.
{"material": "amorphous Si₂N₂O", "defect": "interstitial Na", "method": "These results are calculated by density functional theory, in the hybrid HSE06 unless a key names another functional. The film is modelled by 6 periodic cells, with no surface, which were chosen from 32 for a low energy, a wide gap and few dangling bonds. First the learned potential PET-MAD-S 1.6 quenched 1 from the melt at about 60 K/ps, with springs to keep hot anions from pairing; learned NEP potentials quenched 5 from the melt at about 4 K/ps and a chosen density, with springs against gas molecules, and the learned PET-MAD-S 1.6 annealed those. r²SCAN then aged each by keeping whichever of over 100 local disturbances lowered it, and r²SCAN+rVV10 relaxed it to zero stress. Plain r²SCAN then relaxed its atoms once more. Each site is a random hollow of a cell. The film only relaxes about the defect, and isn't melted or annealed with it, so an impurity that was there during growth may be bonded otherwise. The search can move the defect by a bond or more, and to another place at each charge. Our plane-wave PAW DFT code relaxed each charge at fixed volume and spin, first in r²SCAN (500 eV) from distorted starts and from the neighbouring charges' structures, and then in HSE06 (450 eV) from the best of those, at the k-point (¼, ¼, ¼), with Γ too for the band edges. Spin–orbit coupling and zero-point motion are left out. Charged cells have Kumagai and Oba's correction, and vertical levels that of Gake et al., both in our own code, with the film's dielectric constants from perturbation theory in r²SCAN, at Γ in one to three of its cells.", "known_error": "In our tests, mostly on vacancies, H and main-group guests in oxides and nitrides, a site's thermodynamic level in HSE06 moved by 0.05 eV in VASP at the same structures (root mean square), by 0.2 in a cell four times as large, and by 0.2 with 60% more starts, which moved a mean of six sites by 0.1. Most hardly moved, and a few by 1 eV or more. Those starts moved HSE06's vertical levels by 0.4 eV, and formation energies in both HSE06 and r²SCAN by 0.2, apart from two sites in Si₃N₄. Where we compared them, HSE06's gaps of such cells lay from about 1.5 eV under measured ones (SiO₂ and AlN) to about 1 over (Nb₂O₅), so whether a level near an edge is in a real film's gap isn't settled.", "check_against_measurements": "We found no measured level of an identified defect in an amorphous nitride. In HSE06, eleven vertical levels in amorphous oxides were 0.9 eV from measured absorption, photoemission and detrapping energies (root mean square), which misses our bar of 0.6, though an absorption also has the attraction that these leave out. The error in a change was 1.2 eV, against 2.1 for predicting none. HSE06's thermodynamic levels in two silicate glasses failed against redox potentials in melts: under 80% of pairs were in order, and changes were worse than predicting none. A melt compensates each charge and these cells don't, and the errors follow the defect's charge, by about 1 eV for each unit.", "definitions": "A level is the Fermi level at which two relaxed charges are equal in energy, whatever barrier lies between them. A vertical level keeps the atoms of its first charge, and has no attraction between electron and hole. Each method's edges are its own highest filled and lowest empty levels of the same cell with nothing added. They can be tail states, and they and the film's own traps can lie on the miscoordinated atoms that a fast quench leaves. U is the level at which a charge gains an electron less that at which it loses one. It is given only at sites where every carrier is on or beside the defect, and the spin on the Na changes in both steps with no bond between anions made or broken, so its mean needn't be the difference of the mean levels. A carrier counts as spread if under about half of it lies in a sphere of 15 atoms' volume. So small a cell can't hold a shallow, hydrogen-like state. A state with no unpaired electron is spin-restricted. Each method has its own state of each charge, which is the lowest that it found, except that one with a spread carrier has to be 0.7 eV lower to count, and one with a carrier trapped elsewhere 0.5 eV. Charges that weren't tried can be lower, as the film itself can trap further carriers. A bond is any contact within 0.45 Å of the covalent radii's sum that no third atom bridges at over 80°. Formation energies have the Fermi level at the method's own valence edge, and exchange atoms with bcc Na. They leave out what the glass itself gained, where undoing the defect shows a gain. If the Na held all the change, its formal valence would be the charge. An atom's spin or share is that in its Voronoi cell.", "charges_tried": ["+1", "0"], "site": "5 of 6", "place_angstrom": [4.87, 6.14, 1.74], "the_host_cells_atoms_by_number_of_bonds_in_r2scan": {"N": {"2": 1, "3": 41, "4": 2}, "O": {"2": 22}, "Si": {"4": 43, "5": 1}}, "structure_before_relaxing_made_from_the_r2scan_host": {"lattice_angstrom": [[11.337, 0.254, -0.166], [0.25, 10.984, -0.148], [-0.163, -0.148, 10.613]], "positions_angstrom": {"N1": [8.77, 9.13, 2.86], "N2": [8.17, 6.69, 4.06], "N3": [2.21, 6.44, 2.21], "N4": [10.74, 3.15, 1.56], "N5": [10.92, 9.67, 0.27], "N6": [0.51, 2.91, 10.1], "N7": [9.17, 7.46, 9.51], "N8": [11.46, 5.09, 3.51], "N9": [9.17, 4.62, 10.14], "N10": [5.64, 9.97, 2.73], "N11": [2.77, 4.83, 10.33], "N12": [8.68, 7.69, 6.68], "N13": [3.48, 1.18, 2.65], "N14": [6.34, 8.63, 5.38], "N15": [10.79, 10.63, 2.88], "N16": [7.32, 0.22, 6.13], "N17": [9.13, 4.55, 5.44], "N18": [8.39, 0.29, 0.86], "N19": [7.36, 4.24, 8.06], "N20": [2.13, 9.41, 2.17], "N21": [6.39, 2.25, 1.66], "N22": [6.63, 4.73, 0.22], "N23": [3.69, 10.61, 0.24], "N24": [2.83, 3.4, 8.26], "N25": [6.66, 5.74, 5.85], "N26": [4.66, 9.15, 8.93], "N27": [-0.02, 8.02, 7.86], "N28": [7.24, 9.33, 8.19], "N29": [7.6, 2.59, 5.81], "N30": [10.2, 1.32, 5.37], "N31": [10.31, 1.21, 9.96], "N32": [4.44, 4.2, 2.03], "N33": [9.78, 2.94, 7.61], "N34": [3.45, 2.3, 0.21], "N35": [5.73, 0.41, 10.11], "N36": [-0.3, 5.66, 1.09], "N37": [4.19, 8.08, 0.94], "N38": [4.15, 10.43, 4.59], "N39": [1.0, 0.55, 1.45], "N40": [5.65, 1.64, 4.31], "N41": [7.08, 4.03, 3.27], "N42": [8.21, 1.09, 3.54], "N43": [3.41, 0.74, 8.56], "N44": [2.04, 3.66, 2.07], "O45": [8.64, 6.83, 1.38], "O46": [0.62, 1.98, 3.82], "O47": [2.84, 9.79, 6.75], "O48": [6.75, 6.8, 8.35], "O49": [4.02, 7.91, 3.65], "O50": [6.67, 9.06, 0.22], "O51": [5.06, 2.29, 6.97], "O52": [0.52, 1.46, 7.72], "O53": [2.27, 8.54, 9.3], "O54": [2.73, 1.44, 6.12], "O55": [5.36, 10.58, 6.89], "O56": [0.43, 7.13, 10.02], "O57": [11.25, 7.84, 2.88], "O58": [0.29, 3.57, 5.98], "O59": [11.05, 6.5, 5.73], "O60": [10.46, 8.98, 5.14], "O61": [1.41, 10.69, 4.75], "O62": [4.72, 5.31, 7.98], "O63": [9.66, 9.9, 8.8], "O64": [2.25, 6.2, 8.05], "O65": [7.69, 2.3, 9.94], "O66": [6.42, 7.59, 2.35], "Si67": [3.5, 2.73, 1.89], "Si68": [10.39, 7.86, 6.36], "Si69": [8.01, 7.57, 2.63], "Si70": [0.58, 3.35, 2.93], "Si71": [7.11, 1.43, 0.35], "Si72": [10.76, 5.04, 5.11], "Si73": [2.3, 3.22, 9.9], "Si74": [8.93, 10.81, 2.35], "Si75": [6.29, 5.47, 7.53], "Si76": [9.74, 10.73, 10.17], "Si77": [7.59, 3.95, 9.79], "Si78": [2.58, -0.01, 1.77], "Si79": [4.69, 0.44, 3.59], "Si80": [3.08, 7.94, 2.29], "Si81": [6.16, 4.05, 1.64], "Si82": [10.33, 8.99, 3.55], "Si83": [6.17, 1.63, 5.98], "Si84": [8.44, 3.68, 6.85], "Si85": [0.15, 1.75, 0.7], "Si86": [1.32, 7.36, 8.69], "Si87": [10.75, 4.36, 0.34], "Si88": [8.49, 1.17, 5.27], "Si89": [0.49, 6.15, 2.53], "Si90": [9.52, 6.41, 0.11], "Si91": [6.78, 9.85, 6.6], "Si92": [10.94, 2.48, 6.42], "Si93": [6.19, 9.74, 9.46], "Si94": [2.82, 10.85, 5.51], "Si95": [10.83, 2.22, 8.73], "Si96": [7.42, 7.27, 5.51], "Si97": [6.92, 2.29, 3.3], "Si98": [4.01, 0.77, 10.15], "Si99": [7.69, 5.04, 4.53], "Si100": [-0.05, 0.58, 4.32], "Si101": [3.54, 8.89, 10.19], "Si102": [3.5, 2.04, 7.45], "Si103": [8.02, 7.8, 8.29], "Si104": [5.09, 9.05, 4.19], "Si105": [0.59, 9.96, 1.65], "Si106": [10.56, 8.5, 9.36], "Si107": [3.0, 5.06, 1.48], "Si108": [4.04, 10.19, 7.76], "Si109": [3.27, 5.05, 8.63], "Si110": [5.71, 8.76, 1.49], "Na111": [4.87, 6.14, 1.74]}}, "gap_in_hse06_ev": 4.71, "gap_in_r2scan_ev": 3.81, "levels": [{"charges": "+1/0", "above_valence_edge_in_hse06_ev": 3.83, "below_conduction_edge_in_hse06_ev": 0.89, "above_valence_edge_in_r2scan_ev": 3.12, "notes_on_hse06": ["Here a carrier lies mainly on the film's atoms beyond the defect's first neighbours at charge 0, in a trap that the film has anyway or that the defect made."]}], "states_in_hse06": [{"charge": "+1", "unpaired_electrons": 0, "lowest_of_the_charges_tried_at_fermi_levels": "below 3.83 eV", "formation_energy_in_r2scan_ev": -3.14, "correction_included_in_hse06_ev": 0.39, "bonds_of_the_added_Na": "N at 2.22, O at 2.29, N at 2.46, O at 2.60, O at 2.66 Å", "unpaired_electrons_tried_in_either_method": [0], "starts": {"HSE06": 1, "r²SCAN": 7}, "largest_force_ev_per_angstrom": 0.033, "relaxed_positions_of_atoms_that_moved_over_0.15_angstrom": {"Na111": [5.78, 6.65, -0.29]}}, {"charge": "0", "unpaired_electrons": 1, "carriers": "some trapped elsewhere in the film", "lowest_of_the_charges_tried_at_fermi_levels": "above 3.83 eV", "formation_energy_in_r2scan_ev": -0.01, "bonds_of_the_added_Na": "N at 2.22, O at 2.41, N at 2.44, O at 2.68, O at 2.73 Å", "atoms_with_most_spin": [{"atom": "Si107", "spin": 0.49, "from_the_added_atom_angstrom": 3.2, "bonds": "N at 1.81, N at 1.82, N at 1.84, N at 2.02 Å"}], "unpaired_electrons_tried_in_either_method": [1], "starts": {"HSE06": 2, "r²SCAN": 15}, "largest_force_ev_per_angstrom": 0.015, "relaxed_positions_of_atoms_that_moved_over_0.15_angstrom": {"Si107": [3.23, 5.24, 1.48], "Na111": [5.64, 6.55, -0.21]}}]}